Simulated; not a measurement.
{"series": "RuCl2* → RuCl* + Cl* on CsCl-type RuSi(110)", "what_changes": "the layer that covers the face", "about": "These values are gathered from the members' own records, and the series may have further members that aren't given here. A pair of members is compared in the methods that have both. The methods disagree on it if two put it in opposite orders, each by more than any stated margin, and it's otherwise too close to tell if one is within that margin. Signs are counted likewise. A percentage is null where the mean size is within the margin. Agreement between methods doesn't show that they're right.", "quantities": [{"quantity": "the top above the reactants, in eV", "methods_and_checks": ["Plane-wave PAW DFT. rev-vdW-DF2 made the structures and vibrations, from starts that learned potentials proposed, and r²SCAN+rVV10, optB88-vdW and RPBE are single points on those structures. optB88-vdW is close kin to rev-vdW-DF2, so their agreement shows little. RPBE has no dispersion, so it binds large fragments too weakly, to the slab and to each other. A star marks what is adsorbed. Energies are electronic, with no zero-point energy unless they say so. PET-MAD ran with D3 dispersion. A covered cell keeps its whole layer, and no barrier to getting through that is counted. Against 15 barriers of small molecules on Ru, Rh, Ir and NiAl, derived from measurements (three are those of functionals that match molecular beams, one of them RPBE), the mean absolute error was 0.41 eV (46% of the mean size) in rev-vdW-DF2, 0.50 (55%) in r²SCAN+rVV10, 0.35 (39%) in optB88-vdW and 0.16 (18%) in RPBE. On average rev-vdW-DF2 put the 7 from the gas 0.56 eV (77%) too low, the 5 splittings on the surface 0.29 eV (31%) too low and the 3 recombinations 0.28 eV (22%) too high. In rev-vdW-DF2, 29 differences between them of over 0.2 eV (0.87 on average) were 58% off, and 86% had the right sign. So rev-vdW-DF2 missed our pass mark (0.2 eV and 25%, with differences under 50% off and 85% right in sign). RPBE met it. Trends between faces are barely tested. No measured case had a halogen, a precursor or a large ligand, or was on Mo or a silicide. That check is of clean faces. Among spectators only two values were checked, water's binding among O on Ru and CO's barrier to burning among O on Rh (with 0.44 of a layer, against the measured 0.5), and the mean absolute error was 0.18 eV (20% of the mean size) in rev-vdW-DF2, 0.33 (37%) in r²SCAN+rVV10, 0.18 (21%) in optB88-vdW and 0.27 (30%) in RPBE. These are too few for a pass."], "members": [{"member": "none", "r²SCAN+rVV10": 0.88, "optB88-vdW": 0.89, "RPBE": 0.87}, {"member": "Si*, 14 in the cell, or 14.4 a nm²", "note": "Its own record lists doubts.", "r²SCAN+rVV10": 0.59, "optB88-vdW": 0.45, "RPBE": 0.56}]}]}